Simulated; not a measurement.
{"formula": "Co2Cr3O12", "space_group": "Pbcn", "property": "electric field gradients and quadrupole couplings", "method": {"name": "r²SCAN+U (U = 2.3 eV on Co and 1 eV on Cr)", "program": "dft", "known_error": "In our tests on 74 crystals, none a known magnet or with a U, 83 quadrupole couplings lay typically 10% from the measured ones, but small ones can be far off, and in four salts with nearly degenerate d orbitals Fe's Mössbauer splittings were mostly 1.6 to 3 times too large."}, "notes": ["The gradients are for atoms at rest. Vzz is the tensor's principal value of largest size. A coupling is the size of eQVzz/h, for the isotope's tabulated quadrupole moment Q (Stone, IAEA, INDC(NDS)-0833, 2021). A site's number counts its element's sites in the structure's order.", "The gradients are those of the magnetic state, whose order, uneven filling of the orbitals or slight distortion can give a site a gradient or an asymmetry that the structure's symmetry forbids. Where it makes a site's atoms differ, the largest is given. An NQR line leaves out the hyperfine field of that order, which would split it.", "The remaining notes are on the crystal's structure and ground state.", "In our tests on oxides, the gap in r²SCAN with a U missed measured ones by 0.5 eV on average, and was about as often too wide as too narrow.", "r²SCAN+U can choose the wrong magnetic order, or give one to a crystal that really has none."], "caution": "The crystal's structure or ground state is in some doubt; see the notes after the results.", "structure": {"cell": {"a": 12.26, "b": 8.902, "c": 8.908}, "sites": [["Co", "8d", 0.1213, 0.2492, 0.04], ["Cr", "4c", 0, 0.5174, 0.25], ["Cr", "8d", 0.1473, 0.0906, 0.3817], ["O", "8d", 0.0262, 0.1572, 0.4112], ["O", "8d", 0.0523, 0.3797, 0.8814], ["O", "8d", 0.0964, 0.4071, 0.1806], ["O", "8d", 0.1463, 0.0973, 0.903], ["O", "8d", 0.1856, 0.1286, 0.2108], ["O", "8d", 0.2318, 0.1633, 0.5022]], "relaxed_in": "r²SCAN+U (U = 2.3 eV on Co and 1 eV on Cr)", "starting_structure": "a calculated one from the Alexandria database"}, "values": {"sites": {"Co": {"Vzz_1e21_V_per_m2": 13.5, "asymmetry": 0.05, "Vzz_axis": "towards a neighbouring O", "isotope": "59Co", "quadrupole_coupling_size_MHz": 137, "highest_NQR_line_MHz": 29.4}, "Cr1": {"Vzz_1e21_V_per_m2": 1.63, "asymmetry": 0.32, "isotope": "53Cr", "quadrupole_coupling_size_MHz": 5.93, "highest_NQR_line_MHz": 3.01}, "Cr2": {"Vzz_1e21_V_per_m2": -1.28, "asymmetry": 0.63, "isotope": "53Cr", "quadrupole_coupling_size_MHz": 4.64, "highest_NQR_line_MHz": 2.47}, "O1": {"Vzz_1e21_V_per_m2": 4.86, "asymmetry": 0.75, "isotope": "17O", "quadrupole_coupling_size_MHz": 3.01, "highest_NQR_line_MHz": 0.828}, "O2": {"Vzz_1e21_V_per_m2": 4.97, "asymmetry": 0.41, "isotope": "17O", "quadrupole_coupling_size_MHz": 3.08, "highest_NQR_line_MHz": 0.896}, "O3": {"Vzz_1e21_V_per_m2": 5.23, "asymmetry": 0.29, "isotope": "17O", "quadrupole_coupling_size_MHz": 3.23, "highest_NQR_line_MHz": 0.955}, "O4": {"Vzz_1e21_V_per_m2": 5.33, "asymmetry": 0.3, "isotope": "17O", "quadrupole_coupling_size_MHz": 3.3, "highest_NQR_line_MHz": 0.973}, "O5": {"Vzz_1e21_V_per_m2": 4.05, "asymmetry": 0.54, "isotope": "17O", "quadrupole_coupling_size_MHz": 2.51, "highest_NQR_line_MHz": 0.715}, "O6": {"Vzz_1e21_V_per_m2": 4.82, "asymmetry": 0.64, "isotope": "17O", "quadrupole_coupling_size_MHz": 2.99, "highest_NQR_line_MHz": 0.838}}}, "ground_state": {"method": "r²SCAN+U", "program": "dft", "energy_above_hull_meV_per_atom": 64, "magnetic_order": "antiferromagnetic", "kind_of_order_is_decided_in_this_method": false}, "notes_on_the_results": {"notes": ["Among the atoms of Co, Vzz lies along 4 different directions.", "By Löwdin's projections, Co's d orbitals hold 6.81 electrons, and dxy + dx²−y² − (dxz + dyz)/2 − dz² is +0.65, with z along the axis of Vzz. These counts move charge from anions to cations, so they compare only between sites with like neighbours, and to about 0.03 electron. A positive imbalance makes Vzz more positive, but uneven p orbitals, which aren't counted, often outweigh it.", "The remaining notes are on the crystal's structure and ground state.", "The magnetic order is undecided, since the lowest states are too close to rank with confidence.", "The gap depends on the order: in r²SCAN+U and on the same k-points, another state, with a net moment of 8.0 μB per formula unit, has a gap that is 0.07 eV narrower.", "The electrons with a U may settle in several states, and this is the lowest that a search found in this cell."]}, "run_times": {"this_property": ["r²SCAN+U single point with electric field gradients (68 atoms, 36 k-points, spin-polarised): 2.9 min on 16 vCPUs (AMD EPYC).", "r²SCAN+U single point (68 atoms, 36 k-points, spin-polarised): 3.3 min on 16 vCPUs (AMD EPYC).", "Together these used 98 vCPU-minutes."]}}